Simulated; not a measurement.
{"formula": "LiInPaCl6", "space_group": "P-31c", "property": "electric field gradients and quadrupole couplings", "method": {"name": "r²SCAN+rVV10", "program": "dft", "known_error": "In our tests on 74 crystals, none a known magnet or with a U, 83 quadrupole couplings lay typically 10% from the measured ones, but small ones can be far off, and in four salts with nearly degenerate d orbitals Fe's Mössbauer splittings were mostly 1.6 to 3 times too large."}, "notes": ["The gradients are for atoms at rest. Vzz is the tensor's principal value of largest size. A coupling is the size of eQVzz/h, for the isotope's tabulated quadrupole moment Q (Stone, IAEA, INDC(NDS)-0833, 2021).", "Spin–orbit coupling is left out, which can move the gradients at and beside In and Pa. In our tests it moved some heavy elements' by next to nothing, and Bi's in Bi₂Se₃ by over half.", "The gradients are those of the magnetic state, whose order, uneven filling of the orbitals or slight distortion can give a site a gradient or an asymmetry that the structure's symmetry forbids. Where it makes a site's atoms differ, the largest is given. An NQR line leaves out the hyperfine field of that order, which would split it.", "The remaining notes are on the crystal's structure and ground state.", "Few compounds of Pa have been made, so a missing competing phase is likelier than usual.", "A partly filled 5f shell has several states in r²SCAN, and a calculation can end in one that is up to 0.1 eV per atom above the lowest, with another gap and another ranking of the magnetic orders.", "r²SCAN puts the filled 5f levels of protactinium too high and the empty ones too low, so the real gap may be much wider than r²SCAN's, as it was by 1.5 to 2 eV in our tests of three dioxides.", "With spin–orbit coupling a gap in r²SCAN+rVV10 is usually too narrow, so it needn't be nearer the real one than the gap without.", "r²SCAN+rVV10 can choose the wrong magnetic order, or give one to a crystal that really has none."], "caution": "Some of these results are doubtful; see the notes after them.", "values": {"sites": {"Li": {"Vzz_1e21_V_per_m2": -0.015, "asymmetry": 0.0, "isotope": "7Li", "quadrupole_coupling_size_MHz": 0.014, "highest_NQR_line_MHz": 0.007}, "In": {"Vzz_1e21_V_per_m2": -0.89, "asymmetry": 0.0, "isotope": "115In", "quadrupole_coupling_size_MHz": 16.6, "highest_NQR_line_MHz": 2.77}, "Pa": {"Vzz_1e21_V_per_m2": null}, "Cl": {"Vzz_1e21_V_per_m2": -3.04, "asymmetry": 0.97, "Vzz_axis": "at 80° to its shortest bond (to Li)", "isotope": "35Cl", "quadrupole_coupling_size_MHz": 6.01, "highest_NQR_line_MHz": 3.44}}}, "structure": {"cell": {"a": 6.752, "c": 13.514}, "sites": [["Li", "2c", "1/3", "2/3", 0.25], ["In", "2b", 0, 0, 0], ["Pa", "2d", "2/3", "1/3", 0.25], ["Cl", "12i", 0.0085, 0.3727, 0.1389]], "relaxed_in": "r²SCAN+rVV10", "starting_structure": "a calculated one from the Alexandria database"}, "ground_state": {"method": "r²SCAN+rVV10", "program": "dft", "energy_above_hull_meV_per_atom": 22, "magnetic_order": "ferromagnetic", "kind_of_order_is_decided_in_this_method": false}, "notes_on_the_results": {"notes": ["In 10²¹ V/m², Vzz comes out as +3.18 (asymmetry 0.00) at Pa. That isn't given as a value, since the f shell may be partly filled, and this calculation can't be relied on for which of its orbitals are filled.", "By Löwdin's projections, Cl's p orbital along the axis of Vzz holds 1.85 electrons, and the two across it 1.78 each on average. These counts move charge from anions to cations, so they compare only between sites with like neighbours, and to about 0.03 electron. In our tests an imbalance of under 0.2 electron followed the gradient poorly.", "Where the asymmetry is near 1, Vzz's sign and axis say little.", "The remaining notes are on the crystal's structure and ground state.", "The ground state's moments on protactinium are the spins alone, without the orbital moments that spin–orbit coupling brings. The real moments on protactinium, and their order, may be quite different, or they may vanish.", "The magnetic order is undecided, since the lowest states are too close to rank with confidence."]}, "run_times": {"this_property": ["r²SCAN+rVV10 single point with electric field gradients (18 atoms, 75 k-points, spin-polarised): 21 s on 16 vCPUs (AMD EPYC).", "r²SCAN+rVV10 single point (18 atoms, 75 k-points, spin-polarised): 23 s on 16 vCPUs (AMD EPYC).", "Together these used 12 vCPU-minutes."]}}